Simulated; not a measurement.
{"material": "amorphous Si₅₉Al₂₂B₁₉ oxynitride with 49% N", "family": "silicate glasses and oxynitrides", "design": {"base": "Si", "second": "Al", "second_percent": 22, "third": "B", "third_percent": 19, "fourth": null, "fourth_percent": 0, "nitrogen": 49}, "nominal_atomic_percent": {"Al": 9.01, "B": 7.78, "N": 28.93, "O": 30.11, "Si": 24.16}, "method": "One cell of this glass, which learned potentials quenched from the melt and DFT then relaxed. One cell's values scatter about the glass's. Springs kept the hot anions from pairing. So fast a quench leaves more disorder than a real glass has, and the composition may really crystallise or unmix. VASP then calculated the cells in r²SCAN+rVV10 at one k-point, without spin. A cell counts as relaxed if no force is over 0.15 eV/Å. A learned potential proposes how the ions follow a strain or a field, and directions in which it slides are pinned. That can leave one cell's modulus a fifth too high. The moduli are Voigt's averages, an upper bound. Neighbours are counted within 1.32 times the cation's usual distance to its three nearest anions, and their means are over the cations. The mean bond length averages each kind of bond's median. The formation energy is from the elements' crystals and molecules, whose runs had their own cutoff and k-meshes, with no correction. The electrons' responses are plain r²SCAN's. The spectrum is of independent electrons on a finer mesh, with the empty bands raised by HSE06's shift. Tauc's line is fitted where α is 30,000 to 200,000 per cm, and no gap is given where it ends well below the cells' lowest transitions. The index is at 633 nm, from ε∞ in a finite field, with that spectrum's dispersion.", "check_against_measurements": {"summary": "Against measurements on dense films and bulk glasses of oxides and oxynitrides, this method's mean error, and its root-mean-square error in a change, were: density 1% low and 5% (45 cases); Young's modulus 18% low and 21% (29 cases); index 1% high and 3% (34 cases); dielectric constant κ 3% low and 37% (76 cases); Tauc gap 13% low and 23% (31 cases, and 1 with no value). Over amorphous materials of all sorts, they were 1% high and 2% for 50 bond lengths, and 1% high and 13% for 53 coordination numbers. No formation energy or thermal conductivity was compared.", "properties": {"density": {"bar": "met", "least_change_taken_as_resolved": "12%"}, "Young's modulus": {"bar": "missed, with an error in a change of 21% (23% among films), against a bar of 11% and 64% for predicting no change", "least_change_taken_as_resolved": "26%"}, "refractive index": {"bar": "missed, with an error in a change of 4.1% among films, against a bar of 3.5% and 19% for predicting no change", "least_change_taken_as_resolved": "7%"}, "dielectric constant κ": {"bar": "missed, with an error in a change of 37% (45% among films), against a bar of 15% and 90% for predicting no change", "least_change_taken_as_resolved": "57%"}, "Tauc gap": {"bar": "missed, with an error in a change of 23%, against a bar of 9% and 39% for predicting no change", "least_change_taken_as_resolved": "26%"}, "mean bond length": {"bar": "missed, with an error in a change of 2.7% among films, against a bar of 2% and 22% for predicting no change", "least_change_taken_as_resolved": "4%"}, "mean coordination number": {"bar": "missed, with an error in a change of 13% (15% among films), against a bar of 10% and 69% for predicting no change", "least_change_taken_as_resolved": "17%"}}}, "caution": "Some of these results are doubtful; see the notes after them.", "atoms_in_the_cell": {"Al": 9, "B": 8, "N": 29, "O": 30, "Si": 24}, "density_g_per_cm3": 2.615, "youngs_modulus_gpa": 144.386, "mean_coordination": 3.829, "mean_bond_length_angstrom": 1.688, "formation_energy_ev_per_atom": -1.906, "static_dielectric_constant": 6.104, "refractive_index": 1.751, "tauc_gap_ev": 5.064, "bulk_modulus_gpa": 99.878, "shear_modulus_gpa": 57.339, "electronic_dielectric_constant": 3.001, "hse06_gap_between_levels_at_gamma_ev": 4.411, "failures": [], "structure_from_the_learned_potential": {"cubic_cell_side_angstrom": 10.626, "positions_angstrom": {"Al": [[1.266, 8.609, 5.033], [5.569, 5.176, 7.372], [3.854, 7.827, 10.008], [9.762, 3.316, 6.382], [5.916, 5.294, 0.122], [5.449, 2.396, 1.638], [8.701, 4.291, 3.929], [8.04, 5.446, 7.675], [3.08, 6.167, 1.291]], "B": [[6.973, 7.91, 3.776], [3.829, 4.365, 3.096], [5.807, 0.632, 5.38], [3.421, 5.28, 8.962], [9.391, 7.361, 4.13], [6.379, 9.407, 9.945], [7.126, 6.309, 5.087], [4.597, 9.69, 8.272]], "N": [[1.516, 5.367, 6.545], [3.939, 5.865, 10.253], [7.06, 6.463, 1.133], [8.025, 7.455, 4.58], [5.739, 3.521, 6.571], [1.722, 10.304, 6.216], [7.054, 1.064, 6.025], [6.739, 4.986, 8.994], [6.824, 8.799, 2.614], [9.53, 6.202, 10.572], [9.545, 7.153, 2.693], [4.389, 3.017, 3.076], [3.388, 9.049, 8.756], [5.705, 10.278, 9.055], [9.036, 4.509, 2.117], [10.491, 7.412, 5.102], [1.405, 1.76, 4.295], [3.974, 5.915, 7.774], [0.716, 2.592, 6.93], [7.661, 9.155, 10.579], [1.471, 8.516, 3.141], [4.388, 1.567, 0.252], [4.231, 5.668, 2.605], [2.465, 7.901, 6.242], [10.218, 2.065, 1.599], [8.278, 3.475, 7.516], [1.279, 6.316, 1.467], [9.667, 6.148, 7.598], [8.536, 2.739, 4.984]], "O": [[2.498, 4.242, 3.597], [9.743, 8.473, 8.938], [4.278, 1.751, 8.16], [8.713, 3.274, 10.259], [10.424, 8.662, 0.799], [9.958, 0.643, 5.7], [8.328, 0.154, 3.701], [0.542, 0.01, 2.129], [6.605, 2.122, 9.289], [5.937, 7.128, 4.362], [6.852, 6.159, 6.541], [6.089, 3.767, 0.844], [4.009, 8.288, 3.502], [9.733, 0.184, 10.217], [1.66, 0.782, 10.58], [0.483, 4.053, 0.192], [7.286, 5.098, 4.461], [3.235, 7.981, 1.059], [3.321, 10.371, 1.92], [9.879, 4.798, 5.328], [4.63, 1.307, 5.551], [5.532, 8.401, 10.591], [6.446, 0.998, 2.071], [1.037, 6.459, 9.378], [3.903, 5.988, 5.182], [5.84, 10.358, 4.365], [2.224, 2.028, 2.05], [3.12, 3.219, 6.315], [2.549, 4.197, 8.755], [4.491, 9.814, 6.911]], "Si": [[7.538, 3.416, 9.174], [4.465, 2.432, 6.695], [10.094, 6.893, 9.041], [9.361, 9.233, 10.318], [6.839, 8.105, 1.076], [8.515, 1.006, 5.051], [2.952, 8.884, 2.427], [0.918, 1.14, 5.921], [0.419, 7.701, 2.055], [0.174, 0.703, 0.655], [0.711, 1.483, 2.768], [2.776, 2.636, 3.573], [2.983, 0.975, 0.894], [6.829, 10.464, 3.078], [0.551, 5.662, 0.132], [2.873, 9.31, 7.043], [2.944, 6.328, 6.465], [1.902, 3.821, 7.228], [9.703, 3.515, 0.903], [7.222, 2.792, 6.269], [10.613, 6.074, 6.133], [4.409, 6.762, 3.872], [8.703, 6.089, 1.494], [5.221, 1.305, 9.416]]}}, "structure_relaxed_by_dft": {"cubic_cell_side_angstrom": 10.627, "positions_angstrom": {"Al": [[1.267, 8.611, 5.034], [5.567, 5.183, 7.361], [3.853, 7.83, 10.013], [9.754, 3.312, 6.389], [5.913, 5.301, 0.112], [5.454, 2.4, 1.643], [8.717, 4.289, 3.938], [8.038, 5.446, 7.674], [3.076, 6.168, 1.298]], "B": [[6.974, 7.93, 3.772], [3.838, 4.364, 3.116], [5.797, 0.616, 5.391], [3.414, 5.277, 8.968], [9.388, 7.378, 4.134], [6.385, 9.422, 9.942], [7.14, 6.332, 5.083], [4.603, 9.7, 8.274]], "N": [[1.514, 5.367, 6.549], [3.933, 5.864, 10.26], [7.052, 6.457, 1.132], [8.027, 7.497, 4.591], [5.732, 3.525, 6.565], [1.722, 10.291, 6.214], [7.046, 1.059, 6.028], [6.731, 4.991, 8.989], [6.82, 8.802, 2.602], [9.528, 6.203, 10.573], [9.542, 7.15, 2.697], [4.409, 3.017, 3.099], [3.394, 9.045, 8.748], [5.706, 10.293, 9.061], [9.045, 4.508, 2.124], [10.496, 7.407, 5.101], [1.417, 1.751, 4.3], [3.969, 5.909, 7.781], [0.705, 2.585, 6.934], [7.665, 9.153, 10.572], [1.468, 8.518, 3.142], [4.387, 1.58, 0.249], [4.231, 5.663, 2.608], [2.478, 7.896, 6.232], [10.228, 2.066, 1.6], [8.274, 3.484, 7.522], [1.275, 6.312, 1.471], [9.669, 6.142, 7.601], [8.533, 2.734, 4.993]], "O": [[2.494, 4.234, 3.617], [9.75, 8.474, 8.939], [4.273, 1.756, 8.153], [8.712, 3.275, 10.265], [10.421, 8.667, 0.804], [9.963, 0.639, 5.678], [8.321, 0.155, 3.7], [0.542, 0.009, 2.138], [6.608, 2.127, 9.28], [5.944, 7.126, 4.35], [6.853, 6.168, 6.542], [6.077, 3.771, 0.832], [4.011, 8.283, 3.498], [9.738, 0.191, 10.211], [1.663, 0.765, 10.585], [0.479, 4.051, 0.18], [7.312, 5.117, 4.459], [3.227, 7.985, 1.059], [3.327, 10.378, 1.934], [9.88, 4.794, 5.336], [4.621, 1.313, 5.535], [5.533, 8.39, 10.575], [6.443, 0.999, 2.067], [1.042, 6.466, 9.381], [3.927, 5.976, 5.193], [5.838, 10.343, 4.369], [2.241, 2.031, 2.055], [3.108, 3.218, 6.307], [2.543, 4.19, 8.754], [4.505, 9.823, 6.902]], "Si": [[7.535, 3.425, 9.181], [4.457, 2.435, 6.684], [10.094, 6.889, 9.043], [9.365, 9.239, 10.317], [6.834, 8.1, 1.065], [8.507, 0.998, 5.056], [2.95, 8.886, 2.429], [0.92, 1.13, 5.93], [0.416, 7.701, 2.059], [0.173, 0.703, 0.657], [0.724, 1.486, 2.77], [2.792, 2.629, 3.59], [2.988, 0.975, 0.894], [6.821, 10.461, 3.075], [0.548, 5.661, 0.134], [2.884, 9.304, 7.033], [2.949, 6.32, 6.464], [1.892, 3.815, 7.228], [9.704, 3.512, 0.909], [7.214, 2.79, 6.276], [10.617, 6.078, 6.135], [4.415, 6.759, 3.875], [8.698, 6.088, 1.501], [5.218, 1.316, 9.412]]}}, "notes_on_the_results": {"known_limit": "Over the 6 cells of amorphous Si₅₉Al₂₂B₁₉ oxynitride with 49% N, 4 of the 47 B atoms have only two neighbours. The learned potential's fast quench often leaves such atoms, so boron's coordination here, and the properties that depend on it, needn't be a real glass's."}, "run_times": ["melt and quench on the learned potential PET-MAD-S 1.6 (with VASP's single points, to correct its pressure), 5 runs (98 to 100 atoms): 6,607 to 6,892 s each on 4 vCPUs (AMD EPYC).", "r²SCAN+rVV10 relaxation in VASP, 6 runs (98 to 100 atoms): 217 to 472 s each on 16 vCPUs (AMD EPYC, Intel Xeon).", "r²SCAN response to a field in VASP, 4 runs (98 to 100 atoms): 472 to 958 s each on 16 vCPUs (AMD EPYC, Intel Xeon).", "r²SCAN+rVV10 force constants in VASP, 4 runs (98 to 100 atoms): 430 to 748 s each on 16 vCPUs (AMD EPYC).", "r²SCAN+rVV10 elastic constants in VASP, 6 runs (98 to 100 atoms): 584 to 2,668 s each on 16 vCPUs (AMD EPYC, Intel Xeon).", "HSE06 levels in VASP, 4 runs (98 to 100 atoms): 116 to 125 s each on 16 vCPUs (AMD EPYC).", "r²SCAN optical spectrum in VASP, 4 runs (98 to 100 atoms): 419 to 848 s each on 16 vCPUs (AMD EPYC, Intel Xeon).", "melt and quench on the learned potential PET-MAD-S 1.6 (100 atoms): 4,388 s on 4 vCPUs (Intel Xeon)."]}